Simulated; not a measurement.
{"formula": "C5H5ClN2", "space_group": "P2_1/c", "property": "electric field gradients and quadrupole couplings", "method": {"name": "r²SCAN+rVV10", "program": "dft", "known_error": "In our tests on 74 crystals, 83 quadrupole couplings of various elements lay typically 10% from the measured ones, and within 25% four times in five, though small ones can be far off."}, "notes": ["The gradients are for atoms at rest. Vzz is the tensor's principal value of largest size. A coupling is the size of eQVzz/h, for the isotope's tabulated quadrupole moment Q (Stone, IAEA, INDC(NDS)-0833, 2021). A site's number counts its element's sites in the structure's order.", "Our tests had no ²H, and no ¹⁴N in a molecule. Where water or a CH₃, NH₃ or NH₄ group turns, a measured coupling is an average, and can be far smaller.", "The remaining notes are on the crystal's structure and ground state.", "In a crystal of molecules, the gap in r²SCAN+rVV10 was typically 35 to 45% narrower than by G₀W₀ in our tests."], "values": {"sites": {"C1": {"Vzz_1e21_V_per_m2": 2.54, "asymmetry": 0.71}, "C2": {"Vzz_1e21_V_per_m2": 2.57, "asymmetry": 0.7}, "C3": {"Vzz_1e21_V_per_m2": 1.86, "asymmetry": 0.36}, "C4": {"Vzz_1e21_V_per_m2": 3.35, "asymmetry": 0.76}, "C5": {"Vzz_1e21_V_per_m2": 3.5, "asymmetry": 0.21}, "H1": {"Vzz_1e21_V_per_m2": 2.99, "asymmetry": 0.2, "isotope": "2H", "quadrupole_coupling_size_MHz": 0.206, "highest_NQR_line_MHz": 0.165}, "H2": {"Vzz_1e21_V_per_m2": 3.73, "asymmetry": 0.17, "isotope": "2H", "quadrupole_coupling_size_MHz": 0.258, "highest_NQR_line_MHz": 0.205}, "H3": {"Vzz_1e21_V_per_m2": 2.77, "asymmetry": 0.07, "isotope": "2H", "quadrupole_coupling_size_MHz": 0.191, "highest_NQR_line_MHz": 0.147}, "H4": {"Vzz_1e21_V_per_m2": 2.88, "asymmetry": 0.07, "isotope": "2H", "quadrupole_coupling_size_MHz": 0.199, "highest_NQR_line_MHz": 0.153}, "H5": {"Vzz_1e21_V_per_m2": 2.82, "asymmetry": 0.05, "isotope": "2H", "quadrupole_coupling_size_MHz": 0.195, "highest_NQR_line_MHz": 0.149}, "N1": {"Vzz_1e21_V_per_m2": -8.15, "asymmetry": 0.3, "isotope": "14N", "quadrupole_coupling_size_MHz": 4.03, "highest_NQR_line_MHz": 3.32}, "N2": {"Vzz_1e21_V_per_m2": -7.59, "asymmetry": 0.2, "isotope": "14N", "quadrupole_coupling_size_MHz": 3.75, "highest_NQR_line_MHz": 3.0}, "Cl": {"Vzz_1e21_V_per_m2": 35.6, "asymmetry": 0.07, "Vzz_axis": "towards a neighbouring C", "isotope": "35Cl", "quadrupole_coupling_size_MHz": 70.3, "highest_NQR_line_MHz": 35.2}}}, "structure": {"cell": {"a": 13.205, "b": 5.743, "c": 7.011, "beta": 103.87}, "sites": [["C", "4e", 0.1489, 0.1459, 0.469], ["C", "4e", 0.2208, 0.7046, 0.0973], ["C", "4e", 0.2466, 0.2219, 0.4447], ["C", "4e", 0.3187, 0.6403, 0.0772], ["C", "4e", 0.332, 0.0789, 0.5009], ["H", "4e", -0.0067, 0.2164, 0.4306], ["H", "4e", 0.065, 0.0747, 0.8376], ["H", "4e", 0.2081, 0.6261, 0.6567], ["H", "4e", 0.2545, 0.1071, 0.8851], ["H", "4e", 0.4078, 0.1348, 0.4851], ["N", "4e", 0.0638, 0.2146, 0.9239], ["N", "4e", 0.1375, 0.5651, 0.0456], ["Cl", "4e", 0.4228, 0.6676, 0.6387]], "relaxed_in": "r²SCAN+rVV10", "starting_structure": "a measured one from the Crystallography Open Database"}, "ground_state": {"method": "r²SCAN+rVV10", "program": "dft", "energy_above_hull_meV_per_atom": 272, "magnetic_order": "none"}, "notes_on_the_results": {"notes": ["Among the atoms of Cl, Vzz lies along 2 different directions.", "By Löwdin's projections, Cl's p orbital along the axis of Vzz holds 1.27 electrons, and the two across it 1.94 each on average. These counts move charge from anions to cations, so they compare only between sites with like neighbours, and to about 0.03 electron. In our tests such counts followed large changes of a gradient, but not always those of about 10%."]}, "run_times": {"this_property": ["r²SCAN+rVV10 single point with electric field gradients (52 atoms, 105 k-points): 21 s on 16 vCPUs (Intel Xeon).", "r²SCAN+rVV10 single point (52 atoms, 105 k-points): 22 s on 16 vCPUs (Intel Xeon).", "Together these used 11 vCPU-minutes."]}}